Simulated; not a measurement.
{"series": "Responses to fields and strains: HfO2 with 1 X on cation sites and 1 anion vacancy, in a cell of 32 formula units, as a (111) film at -1% strain", "what_changes": "the element X", "about": "These values are gathered from the members' own records, and the series may have further members that aren't given here. A pair of members is compared in the methods that have both. The methods disagree on it if two put it in opposite orders, each by more than any stated margin, and it's otherwise too close to tell if one is within that margin. Signs are counted likewise. A percentage is null where the mean size is within the margin. Agreement between methods doesn't show that they're right.", "quantities": [{"quantity": "the polar phase's static permittivity normal to the film", "methods_and_checks": ["DFT, for one domain at 0 K, from structures that the learned potential PET-MAD proposed. Each functional has its own relaxations. Against measurements, the static permittivity of stress-free cells in r²SCAN+rVV10 had errors of −31 to +145% (8 values) in HfO2 and its alloys and −11 to +27% (6 values) in ZrO2 and its alloys."], "members": [{"member": "Sr", "r²SCAN+rVV10": 21.5, "r²SCAN": 22.3, "PBEsol": 22.9, "LDA": 21.6}, {"member": "Mg", "r²SCAN+rVV10": 21.1, "r²SCAN": 21.8, "PBEsol": 22.5, "LDA": 21.3}, {"member": "Ca", "r²SCAN+rVV10": 21.3, "r²SCAN": 22.1, "PBEsol": 22.7, "LDA": 21.5}, {"member": "Ba", "r²SCAN+rVV10": 21.5, "r²SCAN": 22.3, "PBEsol": 22.9, "LDA": 21.6}], "agreement": {"margin": 0.2, "all methods": {"on_each_member's_sign": {"agree": 4, "disagree": 0}, "on_each_pair's_order": {"agree": 2, "disagree": 0, "too_close_to_tell": 4}}, "r²SCAN against r²SCAN+rVV10": {"on_each_member's_sign": {"agree": 4, "disagree": 0}, "on_each_pair's_order": {"agree": 2, "disagree": 0, "too_close_to_tell": 4}, "mean_difference": 0.775, "mean_absolute_difference_as_percent_of_the_mean_size": 3.6, "mean_absolute_difference_in_changes_between_members_as_percent_of_their_mean_size": 21.4}, "PBEsol against r²SCAN+rVV10": {"on_each_member's_sign": {"agree": 4, "disagree": 0}, "on_each_pair's_order": {"agree": 2, "disagree": 0, "too_close_to_tell": 4}, "mean_difference": 1.4, "mean_absolute_difference_as_percent_of_the_mean_size": 6.6, "mean_absolute_difference_in_changes_between_members_as_percent_of_their_mean_size": 0.0}, "LDA against r²SCAN+rVV10": {"on_each_member's_sign": {"agree": 4, "disagree": 0}, "on_each_pair's_order": {"agree": 2, "disagree": 0, "too_close_to_tell": 4}, "mean_difference": 0.15, "mean_absolute_difference_as_percent_of_the_mean_size": 0.7, "mean_absolute_difference_in_changes_between_members_as_percent_of_their_mean_size": 28.6}}}, {"quantity": "the polar phase's e33, in C/m²", "methods_and_checks": ["DFT, for one domain at 0 K, from structures that the learned potential PET-MAD proposed. Each functional has its own relaxations. Signs are for an axis along the polarisation, as counted from the fluorite structure. This quantity wasn't checked against measurements in HfO2 or ZrO2."], "members": [{"member": "Sr", "r²SCAN+rVV10": -1.57, "r²SCAN": -1.39, "PBEsol": -1.49, "LDA": -1.69}, {"member": "Mg", "r²SCAN+rVV10": -1.4, "r²SCAN": -1.26, "PBEsol": -1.35, "LDA": -1.51}, {"member": "Ca", "r²SCAN+rVV10": -1.45, "r²SCAN": -1.28, "PBEsol": -1.37, "LDA": -1.55}, {"member": "Ba", "r²SCAN+rVV10": -1.63, "r²SCAN": -1.43, "PBEsol": -1.56, "LDA": -1.8}], "agreement": {"margin": 0.015, "all methods": {"on_each_member's_sign": {"agree": 4, "disagree": 0}, "on_each_pair's_order": {"agree": 6, "disagree": 0}}, "r²SCAN against r²SCAN+rVV10": {"on_each_member's_sign": {"agree": 4, "disagree": 0}, "on_each_pair's_order": {"agree": 6, "disagree": 0}, "mean_difference": 0.172, "mean_absolute_difference_as_percent_of_the_mean_size": 11.4, "mean_absolute_difference_in_changes_between_members_as_percent_of_their_mean_size": 23.5}, "PBEsol against r²SCAN+rVV10": {"on_each_member's_sign": {"agree": 4, "disagree": 0}, "on_each_pair's_order": {"agree": 6, "disagree": 0}, "mean_difference": 0.07, "mean_absolute_difference_as_percent_of_the_mean_size": 4.6, "mean_absolute_difference_in_changes_between_members_as_percent_of_their_mean_size": 12.3}, "LDA against r²SCAN+rVV10": {"on_each_member's_sign": {"agree": 4, "disagree": 0}, "on_each_pair's_order": {"agree": 6, "disagree": 0}, "mean_difference": -0.125, "mean_absolute_difference_as_percent_of_the_mean_size": 8.3, "mean_absolute_difference_in_changes_between_members_as_percent_of_their_mean_size": 27.2}}}, {"quantity": "the polar phase's d33 with its plane clamped, in pm/V", "methods_and_checks": ["DFT, for one domain at 0 K, from structures that the learned potential PET-MAD proposed. Each functional has its own relaxations. Signs are for an axis along the polarisation, as counted from the fluorite structure. This quantity wasn't checked against measurements in HfO2 or ZrO2."], "members": [{"member": "Sr", "r²SCAN+rVV10": -2.75, "r²SCAN": -3.05, "PBEsol": -2.81, "LDA": -2.44}, {"member": "Mg", "r²SCAN+rVV10": -2.03, "r²SCAN": -2.33, "PBEsol": -2.06, "LDA": -1.7}, {"member": "Ca", "r²SCAN+rVV10": -2.41, "r²SCAN": -2.66, "PBEsol": -2.41, "LDA": -2.05}, {"member": "Ba", "r²SCAN+rVV10": -2.68, "r²SCAN": -3.01, "PBEsol": -2.75, "LDA": -2.4}], "agreement": {"margin": 0.05, "all methods": {"on_each_member's_sign": {"agree": 4, "disagree": 0}, "on_each_pair's_order": {"agree": 5, "disagree": 0, "too_close_to_tell": 1}}, "r²SCAN against r²SCAN+rVV10": {"on_each_member's_sign": {"agree": 4, "disagree": 0}, "on_each_pair's_order": {"agree": 5, "disagree": 0, "too_close_to_tell": 1}, "mean_difference": -0.295, "mean_absolute_difference_as_percent_of_the_mean_size": 12.0, "mean_absolute_difference_in_changes_between_members_as_percent_of_their_mean_size": 9.9}, "PBEsol against r²SCAN+rVV10": {"on_each_member's_sign": {"agree": 4, "disagree": 0}, "on_each_pair's_order": {"agree": 6, "disagree": 0}, "mean_difference": -0.04, "mean_absolute_difference_as_percent_of_the_mean_size": 1.6, "mean_absolute_difference_in_changes_between_members_as_percent_of_their_mean_size": 9.9}, "LDA against r²SCAN+rVV10": {"on_each_member's_sign": {"agree": 4, "disagree": 0}, "on_each_pair's_order": {"agree": 5, "disagree": 0, "too_close_to_tell": 1}, "mean_difference": 0.32, "mean_absolute_difference_as_percent_of_the_mean_size": 13.0, "mean_absolute_difference_in_changes_between_members_as_percent_of_their_mean_size": 10.7}}}, {"quantity": "the monoclinic phase's static permittivity normal to the film, with its long axis (when stress-free) at about 55° to the film's normal, its twofold axis at about 55° to the film's normal and the normal within its acute angle", "methods_and_checks": ["DFT, for one domain at 0 K, from structures that the learned potential PET-MAD proposed. Each functional has its own relaxations. Against measurements, the static permittivity of stress-free cells in r²SCAN+rVV10 had errors of −31 to +145% (8 values) in HfO2 and its alloys and −11 to +27% (6 values) in ZrO2 and its alloys."], "members": [{"member": "Sr", "note": "In every method the monoclinic cell lies 25 to 32% of the way from the pure phase to the polar phase or the tetragonal phase, so its permittivity can be far from an undistorted one's.", "r²SCAN+rVV10": 20.5, "r²SCAN": 20.5, "PBEsol": 21.2, "LDA": 20.8}, {"member": "Mg", "note": "In every method the monoclinic cell lies 26 to 29% of the way from the pure phase to the tetragonal phase, so its permittivity can be far from an undistorted one's.", "r²SCAN+rVV10": 19.5, "r²SCAN": 19.7, "PBEsol": 20.2, "LDA": 19.4}, {"member": "Ca", "note": "In every method the monoclinic cell lies 28 to 32% of the way from the pure phase to the tetragonal phase, so its permittivity can be far from an undistorted one's.", "r²SCAN+rVV10": 19.7, "r²SCAN": 19.9, "PBEsol": 20.4, "LDA": 19.7}, {"member": "Ba", "r²SCAN+rVV10": 19.5, "r²SCAN": 20.0, "PBEsol": 20.4, "LDA": 19.5}], "agreement": {"margin": 0.2, "all methods": {"on_each_member's_sign": {"agree": 4, "disagree": 0}, "on_each_pair's_order": {"agree": 3, "disagree": 0, "too_close_to_tell": 3}}, "r²SCAN against r²SCAN+rVV10": {"on_each_member's_sign": {"agree": 4, "disagree": 0}, "on_each_pair's_order": {"agree": 3, "disagree": 0, "too_close_to_tell": 3}, "mean_difference": 0.225, "mean_absolute_difference_as_percent_of_the_mean_size": 1.1, "mean_absolute_difference_in_changes_between_members_as_percent_of_their_mean_size": 46.9}, "PBEsol against r²SCAN+rVV10": {"on_each_member's_sign": {"agree": 4, "disagree": 0}, "on_each_pair's_order": {"agree": 3, "disagree": 0, "too_close_to_tell": 3}, "mean_difference": 0.75, "mean_absolute_difference_as_percent_of_the_mean_size": 3.8, "mean_absolute_difference_in_changes_between_members_as_percent_of_their_mean_size": 18.7}, "LDA against r²SCAN+rVV10": {"on_each_member's_sign": {"agree": 4, "disagree": 0}, "on_each_pair's_order": {"agree": 3, "disagree": 0, "too_close_to_tell": 3}, "mean_difference": 0.05, "mean_absolute_difference_as_percent_of_the_mean_size": 0.5, "mean_absolute_difference_in_changes_between_members_as_percent_of_their_mean_size": 37.5}}}, {"quantity": "the tetragonal phase's static permittivity normal to the film, with its fourfold axis at about 55° to the film's normal", "methods_and_checks": ["DFT, for one domain at 0 K, from structures that the learned potential PET-MAD proposed. Each functional has its own relaxations. Against measurements, the static permittivity of stress-free cells in r²SCAN+rVV10 had errors of −31 to +145% (8 values) in HfO2 and its alloys and −11 to +27% (6 values) in ZrO2 and its alloys."], "members": [{"member": "Mg", "note": "In every method the tetragonal cell has distorted with the cell's own period, and only 41 to 44% of the Hf and Zr that could have eight bonds keep them. That can halve its permittivity.", "r²SCAN+rVV10": 29.5, "r²SCAN": 30.1, "PBEsol": 30.8, "LDA": 30.0}, {"member": "Ca", "note": "In every method the tetragonal cell has distorted with the cell's own period, and only 33 to 44% of the Hf and Zr that could have eight bonds keep them. That can halve its permittivity.", "r²SCAN+rVV10": 37.2, "r²SCAN": 37.0, "PBEsol": 36.8, "LDA": 32.3}, {"member": "Ba", "note": "In every method the tetragonal cell has distorted with the cell's own period, and only 55 to 59% of the Hf and Zr that could have eight bonds keep them. That can halve its permittivity.", "r²SCAN+rVV10": 32.8, "r²SCAN": 35.7, "PBEsol": 36.4, "LDA": 32.2}], "agreement": {"margin": 0.3, "all methods": {"on_each_member's_sign": {"agree": 3, "disagree": 0}, "on_each_pair's_order": {"agree": 2, "disagree": 0, "too_close_to_tell": 1}}, "r²SCAN against r²SCAN+rVV10": {"on_each_member's_sign": {"agree": 3, "disagree": 0}, "on_each_pair's_order": {"agree": 3, "disagree": 0}, "mean_difference": 1.1, "mean_absolute_difference_as_percent_of_the_mean_size": 3.7, "mean_absolute_difference_in_changes_between_members_as_percent_of_their_mean_size": 40.3}, "PBEsol against r²SCAN+rVV10": {"on_each_member's_sign": {"agree": 3, "disagree": 0}, "on_each_pair's_order": {"agree": 3, "disagree": 0}, "mean_difference": 1.5, "mean_absolute_difference_as_percent_of_the_mean_size": 5.3, "mean_absolute_difference_in_changes_between_members_as_percent_of_their_mean_size": 51.9}, "LDA against r²SCAN+rVV10": {"on_each_member's_sign": {"agree": 3, "disagree": 0}, "on_each_pair's_order": {"agree": 2, "disagree": 0, "too_close_to_tell": 1}, "mean_difference": -1.67, "mean_absolute_difference_as_percent_of_the_mean_size": 6.0, "mean_absolute_difference_in_changes_between_members_as_percent_of_their_mean_size": 70.1}}}]}